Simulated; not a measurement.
{"formula": "SnN2F4", "space_group": "P-1", "property": "Bader charges", "method": {"name": "r²SCAN+rVV10, with Bader's analysis of the density", "program": "our DFT code", "known_error": "In our tests on over 100 crystals, our DFT code's and VASP's mean charges of an element differed by 0.01 e in the median, and by about 0.3 e at most, in perchlorates, where our DFT code's match a calculation with all the electrons."}, "notes": ["A Bader charge is not an oxidation state: in a salt it's usually smaller, and in an alloy it also counts how the atoms share the space.", "Our own script averages the atoms' charges, and gives any maximum of the density on a bond between two like atoms of a non-metal or metalloid to those atoms.", "The values leave out spin–orbit coupling.", "The remaining notes are on the crystal's structure and ground state.", "The gap of a halide in r²SCAN+rVV10 is typically 25 to 35% too narrow, by our tests."], "values": {"mean_charges_e": {"Sn": 2.81, "N": 0.0, "F": -0.7}, "mean_basin_volumes_Å3": {"Sn": 9.9, "N": 17.4, "F": 14.8}}, "structure": {"cell": {"a": 3.299, "b": 4.39, "c": 7.619, "alpha": 82.94, "beta": 88.68, "gamma": 89.61}, "sites": [["Sn", "1a", 0, 0, 0], ["N", "2i", 0.449, 0.6195, 0.494], ["F", "2i", 0.0066, 0.3712, 0.8455], ["F", "2i", 0.4919, 0.1358, 0.1343]], "relaxed_in": "r²SCAN+rVV10", "starting_structure": "a calculated one from the Alexandria database"}, "ground_state": {"method": "r²SCAN+rVV10", "program": "our DFT code", "energy_above_hull_meV_per_atom": 73, "magnetic_order": "none"}, "notes_on_the_results": {"notes": ["The basins leave out 5% of the cell, where the density is under 0.001 electrons per bohr³."]}, "run_times": {"this_property": ["Our DFT code, r²SCAN+rVV10 single point with Bader charges (7 atoms, 336 k-points): 8 s on 16 vCPUs (AMD EPYC)."]}}